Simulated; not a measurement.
{"formula": "Nb5NiRu6", "space_group": "Immm", "property": "relaxed structure and formation energy", "method": {"name": "r²SCAN", "program": "dft", "known_error": "On alloys and other crystals with few anions or none in our tests, it missed measured formation enthalpies by 0.05 eV per atom and volumes by 1.5% on average. Its competing phases and elements may have used any of our builds. Put on one zero, their energies agreed within 0.13 meV per atom in nine of ten, but about one magnetic run in fifty ended in another state."}, "notes": ["A learned potential took the relaxation's first steps, and DFT finished it. No distortion of lower symmetry was looked for, except any that an order of spins or orbitals brings, so the crystal may be unstable against one.", "The hull is built from a list of measured and predicted phases of these elements, in the same method. Most of those were relaxed by a learned potential and then loosely by DFT, which in a few left the potential's cell as it was.", "In our tests the cohesive energies of 22 transition metals missed by 0.4 eV per atom on average, and a compound carries its elements' errors in proportion.", "The states at the Fermi level are averaged over about 0.1 eV.", "A label such as Nb1 counts that element's sites, in the structure's order.", "The formation energy is relative to bcc Nb, ferromagnetic fcc Ni and hcp Ru.", "Our list of phases has no other structure of this formula, so none was compared."], "values": {"formation_energy_eV_per_atom": -0.239, "energy_above_hull_meV_per_atom": 59, "cohesive_energy_eV_per_atom": 6.45, "band_gap_eV": 0.0, "states_at_fermi_level_per_eV_per_atom": 0.68, "unenhanced_sommerfeld_coefficient_mJ_per_K2_per_mol_of_atoms": 1.6, "density_g_per_cm3": 10.24, "volume_Å3_per_atom": 15.26, "magnetic_order": "none", "dimensions_of_bonding": 3, "is_polar": false, "nearest_neighbours_Å": {"Nb–Ru": 2.57, "Ni–Ru": 2.77}, "neighbours": {"Nb1": "8 Ru (4 at 2.63 and 4 at 2.66 Å) and 4 Nb at 3.13 Å", "Nb2": "8 Ru (2 at 2.57, 4 at 2.79 and 2 at 2.91 Å), 2 Ni at 2.81 Å and 4 Nb (2 at 3.14 and 2 at 3.37 Å)", "Nb3": "8 Ru (2 at 2.64, 4 at 2.67 and 2 at 2.74 Å) and 6 Nb (2 at 3.13, 2 at 3.14 and 2 at 3.37 Å)", "Ni": "8 Ru (4 at 2.77 and 4 at 2.82 Å) and 4 Nb at 2.81 Å [cuboctahedron]", "Ru1": "6 Nb (2 at 2.57, 2 at 2.63 and 2 at 2.74 Å), 2 Ni at 2.82 Å and 5 Ru at 3.03 Å", "Ru2": "7 Nb at 2.64 to 2.91 Å, 1 Ni at 2.77 Å and 5 Ru (2 at 3.02, 2 at 3.03 and 1 at 3.16 Å)"}, "lowest_mixture_of_other_formulas": [{"formula": "NbRu", "space_group": "Immm", "share_of_atoms": 0.444, "formation_energy_eV_per_atom": -0.309, "structure_is_by_analogy": true}, {"formula": "Nb3Ru5", "space_group": "Pbam", "share_of_atoms": 0.444, "formation_energy_eV_per_atom": -0.292, "structure_is_from": "our own calculations"}, {"formula": "NbNi3", "space_group": "Pmmn", "share_of_atoms": 0.111, "formation_energy_eV_per_atom": -0.281, "structure_is_from": "the Materials Project"}], "energy_above_that_mixture_meV_per_atom": 59}, "structure": {"cell": {"a": 4.287, "b": 6.681, "c": 12.786}, "sites": [["Nb", "2a", 0, 0, 0], ["Nb", "4i", 0, 0, 0.3581], ["Nb", "4j", 0.5, 0, 0.1786], ["Ni", "2d", 0.5, 0, 0.5], ["Ru", "4h", 0, 0.2732, 0.5], ["Ru", "8l", 0, 0.2367, 0.1674]], "relaxed_in": "r²SCAN", "before_relaxation": {"source": "a calculated one from the Alexandria database", "space_group": "Immm", "cell": {"a": 4.305, "b": 6.796, "c": 12.858}, "sites": [["Nb", "2a", 0, 0, 0], ["Nb", "4i", 0, 0, 0.3573], ["Nb", "4j", 0.5, 0, 0.1787], ["Ni", "2d", 0.5, 0, 0.5], ["Ru", "4h", 0, 0.2724, 0.5], ["Ru", "8l", 0, 0.2377, 0.1673]]}}, "notes_on_the_results": {"notes": ["No lower state came from starting with parallel or opposed spins."]}, "run_times": {"relaxation_and_ground_state": ["The learned potential PET-OMat, first guess at the structure, which DFT may not use (12 atoms): 7 s on 4 vCPUs (AMD EPYC).", "r²SCAN single point, 8 runs (12 atoms): from 10 s (192 k-points, light settings) to 26 s (480 k-points) on 4 vCPUs (AMD EPYC), summing to 2.3 min.", "r²SCAN single point, 4 runs (24 atoms, spin-polarised, light settings): from 22 s (96 k-points) to 46 s (120 k-points) on 16 vCPUs, summing to 2.3 min.", "r²SCAN relaxation, 2 runs (12 atoms): 19 s (192 k-points, 6 steps) and 32 s (480 k-points, 4 steps) on 16 vCPUs (Intel Xeon).", "r²SCAN single point with band energies (12 atoms, 243 k-points, bands at 192 k-points): 14 s on 16 vCPUs (AMD EPYC).", "Together these used 63 vCPU-minutes."]}}